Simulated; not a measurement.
{"formula": "Mg4NiPt3", "space_group": "I4/mmm", "property": "surface energy and work function", "of": {"face": "(0 0 1)", "termination": "half a plane of NiPt, with 2 Mg at 1.49 Å beneath it as cut"}, "method": {"name": "r²SCAN on a slab", "program": "dft", "known_error": "In our r²SCAN tests, work functions were 0.2 eV too low on average and up to 0.7 (37 faces of 16 crystals), and five elements' mean surface energies within 21% of measurement; compounds' are untested."}, "notes": ["The slab has no spin, so any moment that Ni would take up at the face is left out.", "The surface stress is rough: in our test on one face of a metal, it went from 0.8 to 1.9 N/m with the mesh and the thickness.", "The cut leaves half of one plane on each side, and a face that ends in a whole plane can have very different values.", "The slab is bare and stoichiometric. A learned potential (PET-OMat) chose its cut and starting positions, from which r²SCAN relaxed it. A reconstruction may have been missed, and no other thickness was tried.", "The values leave out spin–orbit coupling."], "values": {"surface_energy_J_per_m2": 1.83, "work_function_eV": 4.02, "tensile_surface_stress_averaged_over_directions_N_per_m": 0.9, "outer_atoms_move_out_from_slab_middle_A": {"Ni": -0.3, "Pt": -0.12}}, "structure": {"cell": {"a": 4.475, "c": 12.03}, "sites": [["Mg", "8g", 0, 0.5, 0.1237], ["Ni", "2a", 0, 0, 0], ["Pt", "2b", 0, 0, 0.5], ["Pt", "4e", 0, 0, 0.2471]], "relaxed_in": "r²SCAN", "starting_structure": "a calculated one from the Alexandria database", "slab": {"atoms": 48, "thickness_A": 18.0, "surface_cell": {"a": 6.33, "b": 6.33, "gamma": 90.0}}}, "ground_state": {"method": "r²SCAN", "program": "dft", "energy_above_hull_meV_per_atom": 42, "magnetic_order": "none"}, "notes_on_the_results": {"notes": ["The cut breaks 20.0 Mg–Ni (2.69 Å), 20.0 Mg–Pt (2.69 Å), 15.0 Ni–Pt (2.97 to 3.16 Å), 10.0 Mg–Mg (2.98 Å) and 5.0 Pt–Pt (3.04 Å) bonds per nm², for the two new faces together.", "Another cut of this face gives 1.85 J/m², as the mean of its two sides.", "Another cut of this face gives 1.81 J/m²."]}, "run_times": {"this_property": ["The learned potential PET-OMat, first guess at the structure, which DFT may not use (8 atoms): 8 s on 4 vCPUs (AMD EPYC).", "The learned potential PET-OMat, screening and relaxations of candidate slabs, 3 runs (at most 112 atoms): from 48 s (1 face) to 4.0 min (14 faces) on 16 vCPUs, summing to 5.8 min.", "r²SCAN relaxation in a fixed cell, 6 runs (cell with vacuum): from 16 s (24 atoms, 81 k-points, 4 steps) to 3.5 min (48 atoms, 30 k-points, 7 steps) on 16 vCPUs, summing to 6.8 min.", "r²SCAN single point, 9 runs: from 21 s (24 atoms, 169 k-points, cell with vacuum) to 4.0 min (48 atoms, 56 k-points, cell with vacuum) on 16 vCPUs, summing to 12 min.", "r²SCAN single point, 2 runs (8 atoms): 39 s (1,859 k-points) and 61 s (1,664 k-points) on 4 vCPUs (AMD EPYC).", "Together these used 6.8 vCPU-hours.", "These runs were for 6 cuts of its faces together."]}}